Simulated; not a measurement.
{"step": "Ir(C2H4)2(Cp)* → Ir(C2H4)(Cp)* + C2H4*", "covered_by": "O*, 12 in the cell, or 7.4 a nm²", "abbreviations": {"Cp": "cyclopentadienyl, C5H5"}, "face": "Ir(111)", "about": "Part of a network of reactions for the thermal atomic layer deposition of Ir on itself. The slab was cut from the crystal at rev-vdW-DF2's lattice (a = 3.859 Å), and is 11.1 Å thick, with its lowest 67% of atoms held. In rev-vdW-DF2's tests of this slab with Cl, CO and an adatom, a finer k-mesh than the energies' moved an energy of adsorption by up to 0.02 eV (1.0%), a wider cell (where the site was the same) by 0.05 eV (2.3%), and more held layers by 0.06 eV (2.9%), where the percentages are of those energies' mean size.", "method": "Plane-wave PAW DFT in our DFT code. rev-vdW-DF2 made the structures and vibrations, from starts that learned potentials proposed, and r²SCAN+rVV10, optB88-vdW and RPBE are single points on those structures. optB88-vdW is close kin to rev-vdW-DF2, so their agreement shows little. RPBE has no dispersion, so it binds large fragments too weakly, to the slab and to each other. A star marks what is adsorbed. Energies are electronic, with no zero-point energy unless they say so. PET-MAD ran with D3 dispersion. The slab is Ir150, with its lowest 100 atoms held, in a cell of 1.61 nm² by 32.5 Å, with a dipole correction. Its k-mesh is 2×2 shifted for structures and 3×3 shifted for energies, which are extrapolated from a Gaussian smearing of 0.2 eV. Each energy had a search for lower electronic states. rev-vdW-DF2's also tested for a magnet, and the other methods have spin only where it found one. In a bond or a structure the slab's atoms are marked (s) and the layer's (l), and z is from the slab's highest atom under the layer alone. Atoms count as bonded within 1.22 times the sum of their covalent radii plus 0.1 Å, and hollows of different stacking aren't told apart. Wavenumbers are with the slab held still, so by the reduced mass the stretch of a bond to one of its atoms is too low, by up to about half where that atom is much the lighter. The layer is held still too, so the stretch of a heavy atom's bond to one of its light atoms can be several times too low. The layer's copies are spectators, and whatever the equation names is added to them. Every structure has that same count, which stay whole on the slab but are arranged anew, and its energy is taken against the layer alone, as its own search arranged it, which needn't be the lowest way. What is added can squeeze the spectators into the rest of a small cell, which can cost more than on a wide face at this coverage. Only a metal atom that is added, bare or in a complex, may bond to spectators, and not if one of its ligands is their like. Any other bond to one counts as another species, and so as another step. Whether such a layer would form, or last at a process's temperature, isn't tested here. Each reactant and product is at its lowest found, in a cell of its own with the whole layer. But Ir(C2H4)2(Cp)* was sought by landing the free molecule, so a lower form may lie behind a barrier. A path may pass through such a form, and the values still count from the given one.", "the_layer_alone_in_rev-vdW-DF2": {"copies_by_their_bonds": {"O to 3 Ir": 12}}, "search": "The learned potential PET-MAD began 32 scans, tried tops in 64 further arrangements of the spectators, and refined the lowest. Another search began from a low pose of Ir(C2H4)2(Cp)* that DFT had relaxed. DFT tried only the lowest few paths, and a lower one may exist. Moves between sites, of the spectators too, are taken to be faster than the step.", "known_errors": ["Against 15 barriers of small molecules on Ru, Rh, Ir and NiAl, derived from measurements (three are those of functionals that match molecular beams, one of them RPBE), the mean absolute error was 0.41 eV (46% of the mean size) in rev-vdW-DF2, 0.50 (55%) in r²SCAN+rVV10, 0.35 (39%) in optB88-vdW and 0.16 (18%) in RPBE. On average rev-vdW-DF2 put the 7 from the gas 0.56 eV (77%) too low, the 5 splittings on the surface 0.29 eV (31%) too low and the 3 recombinations 0.28 eV (22%) too high. In rev-vdW-DF2, 29 differences between them of over 0.2 eV (0.87 on average) were 58% off, and 86% had the right sign. So rev-vdW-DF2 missed our pass mark (0.2 eV and 25%, with differences under 50% off and 85% right in sign). RPBE met it. Trends between faces are barely tested. No measured case had a halogen, a precursor or a large ligand, or was on Mo or a silicide.", "In all 26 whole reactions that were checked against tabulated enthalpies (of metal halides, carbonyls and RuO₄), all four methods put the way from the gaseous precursor to the film too far uphill, by a mean 1.6 to 1.9 eV a molecule (47% to 57% of the mean size). Their spread doesn't show this error, and how it's shared among the steps is unknown.", "That check is of clean faces. Among spectators only two values were checked, water's binding among O on Ru and CO's barrier to burning among O on Rh (with 0.44 of a layer, against the measured 0.5), and the mean absolute error was 0.18 eV (20% of the mean size) in rev-vdW-DF2, 0.33 (37%) in r²SCAN+rVV10, 0.18 (21%) in optB88-vdW and 0.27 (30%) in RPBE. These are too few for a pass.", "A lower arrangement may exist. A fragment that is no step's reactant has seldom had such a start.", "Of 161 random states and tops on covered faces, a search twice as long from another seed found one lower by over 0.1 eV for 29 (18%), by 1.12 eV at most, and only a higher one for 25. It found one for 1 of the 2 that had none.", "In 14 random cases with no spin in the narrower cells, VASP's r²SCAN+rVV10 gave the saddles' heights over their two ends within 0.008 eV of this program's on average (1.0% of their mean size), and 0.04 eV at worst."], "outcome": "The top is a saddle that was converged on DFT's forces, with a negative curvature along its mode. DFT relaxations from its two sides gave the structures before and after it. Those could stop at 0.05 eV/Å, so either may be a shelf and no true minimum. It's the highest point of a path of several stages, not all of which DFT followed.", "top_above_the_reactants_eV": {"covered": {"rev-vdW-DF2": 1.28, "r²SCAN+rVV10": 1.38, "optB88-vdW": 1.16, "RPBE": 1.56, "range": "0.40 eV, 30% of their mean size (0.22 eV without RPBE)"}}, "top_above_the_free_molecule_eV": {"covered": {"rev-vdW-DF2": -0.15, "r²SCAN+rVV10": -0.43, "optB88-vdW": -0.4, "RPBE": 1.79, "range": "2.22 eV, 321% of their mean size (0.28 eV without RPBE)", "signs": "differ, but only by RPBE's"}}, "rates": {"about": "By transition-state theory, at kT/h over the highest in free energy of the top and the two sides, with no tunnelling, diffusion or count of equivalent paths. Where two fragments meet, a constant is per site, and is to be multiplied by both coverages. The adsorbate's atoms vibrate harmonically on a rigid slab, with imaginary modes and those under 50 cm⁻¹ raised to that, which understates the entropy of what is loosely bound. They leave out the layer's own vibrations and the entropy of its arrangements. The products apart have no energy here, so no rise to them is counted.", "°C": [200, 300, 400], "forward": {"rev-vdW-DF2_zero_point_change_to_the_top_eV": -0.07, "rev-vdW-DF2_prefactor_over_the_top_at_300_°C_per_s": "2.0e+13", "log10_rate_constant_per_s": {"rev-vdW-DF2": [0.2, 2.6, 4.3], "r²SCAN+rVV10": [-0.8, 1.8, 3.6], "optB88-vdW": [1.5, 3.7, 5.2], "RPBE": [-2.7, 0.2, 2.2], "range": [4.2, 3.5, 3.0], "range_without_RPBE": [2.3, 1.9, 1.6]}}, "from_the_gas": {"about": "Of an ideal gas that is trapped at every collision, and then either leaves or takes this step, on 15 sites a nm². It assumes a free way to where the path begins, which may be a ready hole in the layer, so the real chance may be orders of magnitude lower.", "collisions_per_site_and_s_at_10_Pa": [4600.0, 4100.0, 3800.0], "log10_chance_per_collision_if_the_way_in_is_free": {"rev-vdW-DF2": [-4.0, -4.1, -4.2], "r²SCAN+rVV10": [-1.0, -1.6, -2.1], "optB88-vdW": [-1.3, -1.9, -2.3], "RPBE": [-24.6, -21.1, -18.7], "range": [23.6, 19.5, 16.6], "range_without_RPBE": [3.0, 2.5, 2.1]}}}, "in_rev-vdW-DF2": {"apart": {"Ir(C2H4)2(Cp)*": "C to 1 Ir"}, "along_the_path": {"before": {"eV_against_the_top_on_the_structures_mesh": -0.68, "parting_Ir1–C11_Å": 2.19, "bonded": "C to 1 Ir; Ir to a spectator's O"}, "top": {"eV_against_the_top_on_the_structures_mesh": 0.0, "parting_Ir1–C11_Å": 2.95, "bonded": "C to 1 Ir; Ir to a spectator's O"}, "after": {"eV_against_the_top_on_the_structures_mesh": -1.12, "parting_Ir1–C11_Å": 4.03, "bonded": "C to 1 Ir (×2); Ir to a spectator's O"}}, "at_the_top": {"bonds_to_the_slab_Å": {"C8–Ir(s)": [2.27]}, "own_bonds_Å": {"Ir1–C2": 2.14, "Ir1–C5": 2.14, "C2–C5": 1.42, "C8–C11": 1.4, "Ir1–C14": 2.17, "Ir1–C16": 2.15, "C14–C16": 1.44, "Ir1–C18": 2.24, "C16–C18": 1.45, "Ir1–C20": 2.34, "C18–C20": 1.43, "Ir1–C22": 2.29, "C14–C22": 1.45, "C20–C22": 1.42}, "bader_charge_e": 0.87, "bader_charges_e": {"Ir1": 0.74, "C2": -0.09, "C5": -0.11, "C8": -0.14, "C11": -0.06, "C14": -0.09, "C16": -0.1, "C18": -0.06, "C20": -0.05, "C22": -0.09}, "work_function_eV": {"the_layer_alone": 6.26, "with_it": 4.53}, "wavenumbers_cm-1": "155i 40 52 66 82 116 132 145 155 182 185 208 215 271 297 323 337 368 421 489 555 557 573 751 802 805 808 817 832 851 858 863 900 902 918 968 971 977 986 1000 1037 1047 1101 1179 1183 1188 1230 1241 1331 1332 1353 1395 1406 1415 1445 1471 2786 2986 3012 3066 3070 3080 3107 3127 3130 3139 3143 3154 3179", "to_the_nearest_spectators_Å": ["Ir1–O(l) 2.02", "H6–O(l) 2.16", "H12–O(l) 2.43"]}}, "notes": ["The clean face's top is no saddle.", "In RPBE the reactant lies above the free molecule at this structure, so barriers and rates from that state mean little there."], "doubts": ["The barrier to getting through the layer from the gas has no estimate here, and may be what limits this step."], "run_times": ["a search for a fragment's layers with the learned potential PET-MAD (179 atoms): 2,130 s on 16 vCPUs (AMD EPYC).", "anneals by molecular dynamics, and relaxations with a learned potential, and not DFT (162 atoms): 146 s on one shared H100.", "relaxations with a learned potential, and not DFT (162 atoms): 1 s on one shared H100.", "rev-vdW-DF2 relaxation of a slab in our DFT code, 4 runs (162 atoms): 179 to 242 s each on 16 vCPUs (AMD EPYC).", "a run of our DFT code that needed more memory, 3 runs (162 to 185 atoms): 199 to 823 s each on 16 vCPUs (AMD EPYC, Intel Xeon).", "rev-vdW-DF2 single point on a slab in our DFT code, with a search for lower electronic states, 3 runs (162 to 185 atoms): 723 to 1,461 s each on 32 vCPUs (AMD EPYC, Intel Xeon).", "a search for a fragment's poses with the learned potential PET-MAD (173 atoms): 1,392 s on 16 vCPUs (AMD EPYC).", "a search for a step's saddles with the learned potential PET-MAD, 3 runs (173 to 185 atoms): 5,438 to 9,484 s each on 16 vCPUs (AMD EPYC, Intel Xeon).", "a search for a fragment's poses among spectators with the learned potential PET-MAD (185 atoms): 853 s on 16 vCPUs (Intel Xeon).", "rev-vdW-DF2 search for a saddle and its ends in our DFT code, with the learned potential PET-MAD choosing the steps, 2 runs (185 atoms): 6,182 to 14,848 s each on 16 vCPUs (AMD EPYC).", "r²SCAN+rVV10 single point on a slab in our DFT code, with a search for lower electronic states, 2 runs (162 to 185 atoms): 968 to 1,034 s each on 16 vCPUs (AMD EPYC).", "optB88-vdW single point on a slab in our DFT code, with a search for lower electronic states, 2 runs (162 to 185 atoms): 267 to 630 s each on 16 vCPUs (AMD EPYC, Intel Xeon).", "RPBE single point on a slab in our DFT code, with a search for lower electronic states, 2 runs (162 to 185 atoms): 201 to 333 s each on 16 vCPUs (AMD EPYC, Intel Xeon).", "rev-vdW-DF2 single point on a slab in our DFT code, with a search for lower electronic states (162 atoms): 91 s on 16 vCPUs (AMD EPYC).", "rev-vdW-DF2 force constants of an adsorbate by finite differences in our DFT code, 4 runs (185 atoms): 2,562 to 6,923 s each on 16 vCPUs (AMD EPYC, Intel Xeon)."]}